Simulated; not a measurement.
{"formula": "BaAg2SiTe3Se", "space_group": "P1", "property": "band gap under pressure", "method": {"name": "r²SCAN+rVV10, from cells of slightly less and more volume with the shape and atoms relaxed, at 0 K", "program": "dft", "known_error": "In our tests of r²SCAN on nine mostly stiff crystals without moments, the gap's dE/d ln V was on average 1.0 eV from the measured one and its dE/dP 7 meV per GPa, though a soft crystal's error per GPa can be many times that."}, "notes": ["The remaining notes are on the crystal's structure and ground state.", "The ground state's two gaps alone don't show whether spin–orbit coupling has inverted the bands.", "r²SCAN+rVV10 puts Cu's and Ag's filled d levels too high, so such a compound's gap is typically 0.6 to 1.1 eV too narrow, and can close."], "caution": "Some of these results are doubtful; see the notes after them.", "values": {"gap_slope_with_pressure_meV_per_GPa": -135, "gap_slope_with_log_volume_eV": 3.77, "least_direct_gap_slope_with_log_volume_eV": 3.77, "hydrostatic_bulk_modulus_GPa": 27.9}, "structure": {"cell": {"a": 6.683, "b": 6.828, "c": 6.852, "alpha": 112.75, "beta": 113.96, "gamma": 100.95}, "sites": [["Ag", "1a", 0, 0, 0], ["Ag", "1a", 0.3298, 0.3334, 0.959], ["Ba", "1a", 0.1504, 0.6768, 0.4561], ["Si", "1a", 0.6837, 0.1622, 0.4627], ["Te", "1a", 0.3242, 0.8071, 0.0724], ["Te", "1a", 0.6249, 0.5151, 0.4632], ["Te", "1a", 0.6971, 0.1958, 0.8477], ["Se", "1a", 0.0277, 0.1531, 0.4764]], "relaxed_in": "r²SCAN+rVV10", "starting_structure": "a calculated one from the Open Quantum Materials Database"}, "ground_state": {"method": "r²SCAN+rVV10", "program": "dft", "energy_above_hull_meV_per_atom": 35, "band_gap_eV": 0.15, "band_gap_with_spin_orbit_eV": 0.19, "magnetic_order": "none"}, "notes_on_the_results": {"notes": ["With 1% less and more volume (steps of 0.01 in ln V), and the shape and atoms relaxed, the pressure changes by +0.29 and −0.27 GPa, which is a bulk modulus of 27.9 GPa. Each 1% of volume changes a by 0.36%, b by 0.35% and c by 0.37%, and the angles too.", "The r²SCAN+rVV10 gap changes by −36 meV when squeezed and by +40 meV when stretched, so dE/d ln V is 3.77 eV and dE/dP is −135.0 meV per GPa.", "The gap stays direct, so the least direct gap has nearly the same slope.", "Spin–orbit coupling may invert the bands, and these values, which leave it out, could then be far off."]}, "run_times": {"this_property": ["r²SCAN+rVV10 relaxation in a fixed cell, 11 runs (8 atoms, 180 k-points): from 32 s (3 steps) to 75 s (8 steps) on 16 vCPUs (AMD EPYC), summing to 10 min.", "r²SCAN+rVV10 single point with band energies, 3 runs (8 atoms, 100 k-points, bands at 260 k-points): 22 to 23 s each on 16 vCPUs (AMD EPYC), summing to 67 s.", "Together these used 3.0 vCPU-hours."]}}